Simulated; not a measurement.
{"formula": "RbAcHgSe3", "space_group": "P2_1/m", "property": "Bader charges", "method": {"name": "r²SCAN+rVV10, with Bader's analysis of the density", "program": "our DFT code", "known_error": "In our tests on over 100 crystals, our DFT code's and VASP's mean charges of an element differed by 0.01 e in the median, and by about 0.3 e at most, in perchlorates, where our DFT code's match a calculation with all the electrons."}, "notes": ["Sites are numbered by element in the order of the structure's list, and are given only where an element's atoms differ by 0.05 e or more.", "A Bader charge is not an oxidation state: in a salt it's usually smaller, and in an alloy it also counts how the atoms share the space.", "Our own script averages the atoms' charges, and gives any maximum of the density on a bond between two like atoms of a non-metal or metalloid to those atoms.", "The values leave out spin–orbit coupling.", "The remaining notes are on the crystal's structure and ground state.", "The gap in r²SCAN+rVV10 is typically 20 to 30% too narrow, by our tests."], "caution": "The crystal's structure or ground state is in some doubt; see the notes after the results.", "structure": {"cell": {"a": 7.983, "b": 4.555, "c": 10.479, "beta": 98.16}, "sites": [["Rb", "2e", 0.3166, 0.25, 0.3283], ["Hg", "2e", 0.0656, 0.25, 0.6245], ["Ac", "2e", 0.7447, 0.25, 0.0863], ["Se", "2e", -0.0233, 0.25, 0.855], ["Se", "2e", 0.4831, 0.25, 0.8431], ["Se", "2e", 0.7761, 0.25, 0.4278]], "relaxed_in": "r²SCAN+rVV10", "starting_structure": "a calculated one from the Alexandria database"}, "values": {"mean_charges_e": {"Rb": 0.81, "Hg": 0.35, "Ac": 2.0, "Se": -1.05}, "charges_of_unlike_sites_e": {"Se1": -1.09, "Se2": -1.33, "Se3": -0.74}, "mean_basin_volumes_Å3": {"Rb": 28.7, "Hg": 24.5, "Ac": 25.9, "Se": 36.4}}, "ground_state": {"method": "r²SCAN+rVV10", "program": "our DFT code", "energy_above_hull_meV_per_atom": 29, "magnetic_order": "none"}, "notes_on_the_results": {"notes": ["The remaining notes are on the crystal's structure and ground state.", "The crystal's relaxation moved far from the starting structure."]}, "run_times": {"this_property": ["Our DFT code, r²SCAN+rVV10 single point with Bader charges (12 atoms, 96 k-points): 27 s on 16 vCPUs (Intel Xeon)."]}}